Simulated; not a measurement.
{"formula": "Sr2Pd2Au15", "space_group": "R-3m", "property": "relaxed structure and formation energy", "method": {"name": "r²SCAN", "program": "dft", "known_error": "On alloys and other crystals with few anions or none in our tests, it missed measured formation enthalpies by 0.05 eV per atom and volumes by 1.5% on average. Its competing phases and elements may have used any of our builds. Put on one zero, their energies agreed within 0.13 meV per atom in nine of ten, but about one magnetic run in fifty ended in another state."}, "notes": ["A learned potential took the relaxation's first steps, and DFT finished it. No distortion of lower symmetry was looked for, except any that an order of spins or orbitals brings, so the crystal may be unstable against one.", "The values with spin–orbit coupling rest on a further run, with no atom moved. All the others leave it out.", "The hull is built from a list of measured and predicted phases of these elements, in the same method. Most of those were relaxed by a learned potential and then loosely by DFT, which in a few left the potential's cell as it was.", "In our tests the cohesive energies of 22 transition metals missed by 0.4 eV per atom on average, and a compound carries its elements' errors in proportion.", "The states at the Fermi level are averaged over about 0.1 eV.", "A label such as Au1 counts that element's sites, in the structure's order.", "The formation energy is relative to fcc Sr (ferromagnetic in r²SCAN, unlike the real metal; the moments lower that metal by about 8 meV per Sr atom), fcc Pd (ferromagnetic in r²SCAN, unlike the real metal; the moments lower that metal by about 10 meV per Pd atom) and fcc Au.", "Our list of phases has no other structure of this formula, so none was compared."], "structure": {"cell": {"a": 9.603, "c": 13.991}, "sites": [["Sr", "6c", 0, 0, 0.3337], ["Pd", "6c", 0, 0, 0.0981], ["Au", "9d", 0.5, 0, 0.5], ["Au", "18f", 0.2991, 0, 0], ["Au", "18h", 0.1651, 0.8349, 0.4843]], "relaxed_in": "r²SCAN", "before_relaxation": {"source": "a calculated one from the Alexandria database", "space_group": "R-3m", "cell": {"a": 9.694, "c": 14.149}, "sites": [["Sr", "6c", 0, 0, 0.3327], ["Pd", "6c", 0, 0, 0.098], ["Au", "9d", 0.5, 0, 0.5], ["Au", "18f", 0.3005, 0, 0], ["Au", "18h", 0.1653, 0.8347, 0.4849]]}}, "values": {"formation_energy_eV_per_atom": -0.319, "energy_above_hull_meV_per_atom": 23, "cohesive_energy_eV_per_atom": 3.64, "band_gap_eV": 0.0, "states_at_fermi_level_per_eV_per_atom": 0.3, "unenhanced_sommerfeld_coefficient_mJ_per_K2_per_mol_of_atoms": 0.7, "density_g_per_cm3": 14.9, "volume_Å3_per_atom": 19.6, "magnetic_order": "none", "formation_energy_with_spin_orbit_eV_per_atom": -0.326, "band_gap_with_spin_orbit_eV": 0.0, "states_at_fermi_level_with_spin_orbit_per_eV_per_atom": 0.3, "dimensions_of_bonding": 3, "is_polar": false, "nearest_neighbours_Å": {"Au–Au": 2.75, "Pd–Pd": 2.75, "Sr–Pd": 3.3}, "neighbours": {"Sr": "1 Pd at 3.30 Å and 18 Au at 3.38 to 3.74 Å", "Pd": "1 Pd at 2.75 Å, 12 Au (3 at 2.93, 3 at 3.04 and 6 at 3.18 Å) and 1 Sr at 3.30 Å", "Au1": "8 Au (4 at 2.75 and 4 at 2.79 Å), 2 Pd at 2.93 Å and 2 Sr at 3.63 Å [icosahedron]", "Au2": "8 Au at 2.75 to 2.94 Å, 2 Pd at 3.18 Å and 2 Sr at 3.38 Å", "Au3": "8 Au at 2.78 to 2.94 Å, 1 Pd at 3.04 Å and 3 Sr (1 at 3.46, 1 at 3.51 and 1 at 3.74 Å)"}, "lowest_mixture_of_other_formulas": [{"formula": "SrAu5", "space_group": "P6/mmm", "share_of_atoms": 0.603, "formation_energy_eV_per_atom": -0.482, "structure_is_from": "the Materials Project"}, {"formula": "Pd3Au8", "space_group": "C2/m", "share_of_atoms": 0.368, "formation_energy_eV_per_atom": -0.099, "structure_is_from": "Alexandria"}, {"formula": "SrPdAu4", "space_group": "P-6m2", "share_of_atoms": 0.029, "formation_energy_eV_per_atom": -0.532, "structure_is_by_analogy": true}], "energy_above_that_mixture_meV_per_atom": 23}, "notes_on_the_results": {"notes": ["The relaxed crystal is itself among the listed phases, one from Alexandria.", "No lower state came from starting with parallel spins."]}, "run_times": {"relaxation_and_ground_state": ["The learned potential PET-MAD, first guess at the structure, which DFT may not use (19 atoms): 9 s on 4 vCPUs (Intel Xeon).", "r²SCAN single point, 2 runs (19 atoms): 29 s (108 k-points, light settings) and 38 s (32 k-points, spin-polarised) on 4 vCPUs (Intel Xeon).", "r²SCAN single point, 3 runs (19 atoms): from 15 s (108 k-points, spin-polarised, light settings) to 21 s (256 k-points) on 16 vCPUs (Intel Xeon), summing to 54 s.", "r²SCAN relaxation (19 atoms, 108 k-points, 6 steps): 13 s on 16 vCPUs (AMD EPYC).", "r²SCAN single point with band energies (19 atoms, 112 k-points, bands at 101 k-points): 94 s on 16 vCPUs (Intel Xeon).", "r²SCAN single point with density of states (19 atoms, 54 k-points, 432-point k-mesh for the density of states): 14 s on 16 vCPUs (AMD EPYC).", "r²SCAN+SOC single point with density of states (19 atoms, 54 k-points, 432-point k-mesh for the density of states): 98 s on 16 vCPUs (Intel Xeon).", "Together these used 78 vCPU-minutes."]}}